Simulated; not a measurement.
{"formula": "Fe2B", "space_group": "I4/mcm", "property": "relaxed structure and ground state", "method": {"name": "vdW-DF-cx", "program": "VASP 6.6.1", "in_general": "The crystal is relaxed with density functional theory in VASP, a plane-wave PAW code, using vdW-DF-cx, a nonlocal van der Waals functional, with spin. DFT starts from a learned potential's guess (PET-MAD or PET-OMat) where that lies near the starting structure, and from the starting structure too where the guess goes far. A few collinear magnetic orders are tried wherever a moment survives, and the relaxation keeps the starting symmetry unless such an order lowers it. All this is at 0 K, for perfectly ordered crystals, without zero-point energy, spin–orbit coupling or a Hubbard U. VASP gives the energies, forces and stresses, and our own optimiser moves the atoms and the cell, with the stress corrected for the finite cutoff.", "caveats": ["This functional's exchange is a GGA's, which makes a magnetic insulator's gap far too narrow, or closes it. In our test rev-vdW-DF2 gave NiCl₂ 1.0 eV, where HSE06 gave 4.2."]}, "notes": ["This functional's exchange is a GGA's, which makes a magnetic insulator's gap far too narrow, or closes it. In our test rev-vdW-DF2 gave NiCl₂ 1.0 eV, where HSE06 gave 4.2."], "values": {"volume_Å3_per_atom": 8.74, "density_g_per_cm3": 7.75, "formation_energy_eV_per_atom": -0.353, "band_gap_eV": 0.0, "magnetic_order": "ferromagnetic", "net_spin_moment_μB_per_formula_unit": 3.48, "largest_atomic_spin_moment_μB": 1.78}, "structure": {"cell": {"a": 5.008, "c": 4.184}, "sites": [["Fe", "8h", 0.1654, 0.6654, 0], ["B", "4a", 0, 0, 0.25]], "relaxed_in": "vdW-DF-cx", "starting_structure": "a measured one from the Crystallography Open Database", "before_relaxation": {"space_group": "I4/mcm", "cell": {"a": 5.109, "c": 4.249}, "sites": [["Fe", "8h", 0.1661, 0.6661, 0], ["B", "4a", 0, 0, 0.25]]}}, "measured": ["Measured at an unlisted temperature: a = 5.109 Å and c = 4.249 Å (Anisotropy in single-crystal refractory compounds, Proceedings of an international symposium 1, 3, 1968; COD 1511153). The relaxed volume is 5.4% smaller. In the measured cell, the relaxed fractional coordinates put every atom within 0.01 Å of its measured place."], "notes_on_the_results": {"notes": ["Relaxed Fe₂B: space group I4/mcm, 6 atoms in the primitive cell, 8.74 Å³ per atom, 7.75 g/cm³", "Neighbours: Fe has 4 B at 2.14 Å and 11 Fe at 2.34 to 2.67 Å. B has 2 B at 2.09 Å and 8 Fe at 2.14 Å.", "Formation energy: −0.353 eV per atom, from ferromagnetic bcc Fe (space group Im-3m) and α-rhombohedral B (space group R-3m).", "Magnetism: ferromagnetic, with a net moment of 3.48 μB per formula unit (μ₀M = 1.547 T). The moments within atomic spheres, whose radii are about 0.4 of each atom's shortest bond and so grow with it, are Fe 1.78, B −0.11 μB.", "This is the lowest state found from 16 collinear starts. On the structure relaxed from parallel spins, rougher runs with fewer k-points give the states these energies in meV per Fe, by the share of Fe–Fe pairs that are opposed: parallel, 0; none at 2.34 Å, half at 2.41 Å and none at 3.74 Å, +70; none at 2.34 Å, half at 2.41 Å and all at 3.74 Å (0.2 to 1.8 μB on Fe), +87; none at 2.34 Å, half at 2.41 Å and all at 3.74 Å, +92; all at 2.34 Å, none at 2.41 Å and all at 3.74 Å (1.4 μB on Fe), +125. With each relaxed and with the full k-points, the best other state of short period (none at 2.34 Å, none at 2.41 Å and all at 3.74 Å) lies 74 meV per Fe higher. An order that turns over less often, as with two layers up and two down, or unevenly, as with one spin in four, lies closer to parallel spins, at +66 meV per Fe with the full k-points, but isn't counted as the best other state. The list leaves out further states, from +101 up.", "Band gap (vdW-DF-cx): none, so it is a metal. The density of states at the Fermi level, averaged over about 0.1 eV, is 0.79 per eV per atom. Its spin polarisation is 20%, in favour of the minority spin."]}, "run_times": {"this_calculation": ["VASP, vdW-DF-cx single point, 19 runs: from 35 s (6 atoms, 8×8×8 k-mesh, light settings) to 56 min (12 atoms, 256 k-points, spin-polarised, light settings) on 16 vCPUs, summing to 2.0 h.", "VASP, vdW-DF-cx single point, 2 runs (24 atoms, spin-polarised): 3.4 min (128 k-points, light settings) and 9.3 min (216 k-points) on 32 vCPUs (AMD EPYC).", "The learned potential PET-OMat, finite-difference Hessian to precondition DFT's relaxation, 4 runs: from 9 s (6 atoms) to 9 s (12 atoms) on 4 vCPUs (AMD EPYC), summing to 36 s.", "VASP, vdW-DF-cx relaxation, 3 runs (spin-polarised): from 2.7 min (6 atoms, 7×7×7 k-mesh, 4 steps) to 30 min (12 atoms, 180 k-points, 6 steps) on 16 vCPUs (AMD EPYC), summing to 48 min.", "VASP, vdW-DF-cx relaxation (24 atoms, 100 k-points, spin-polarised, 4 steps): 13 min on 32 vCPUs (AMD EPYC).", "VASP, vdW-DF-cx single point with band energies (6 atoms, 864 k-points, bands at 216 k-points, spin-polarised): 3.0 min on 16 vCPUs (AMD EPYC).", "Together these used 58 vCPU-hours."]}}